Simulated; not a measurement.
{"series": "A radical breaks one of a surface atom's bonds (the surface: amorphous Si₃N₄ with 4.3 F and 4.3 NH per nm²; the site: 1; the bond: to *N (a back bond); the atom's end groups: F; the atom's bonds to the solid: 3; the atom that the radical attacks: the reacting one)", "what_changes": "the etchant", "about": "These values are gathered from the members' own records, and the series may have further members that aren't given here. A pair of members is compared in the methods that have both. The methods disagree on it if two put it in opposite orders, each by more than any stated margin, and it's otherwise too close to tell if one is within that margin. Signs are counted likewise. A percentage is null where the mean size is within the margin. Agreement between methods doesn't show that they're right.", "quantities": [{"quantity": "the barrier from the lowest earlier minimum on the surface to the saddle, in eV", "methods_and_checks": ["Plane-wave PAW DFT on slabs in VASP 6.6.1, with no zero-point terms. A learned potential proposed the structures, r²SCAN+rVV10 converged them, and any other method is a single point on those. For five abstractions of H from silanes and germane by H or Br atoms in the gas, whose measured activation energies are 0.03 to 0.22 eV, r²SCAN+rVV10 and HSE06-D3(BJ) gave no barrier, and CCSD(T) on r²SCAN+rVV10's paths was 67% too low, so all missed our mark. The highest step of one atom's removal didn't predict the measured activation energies of eight whole etches of Si and SiO₂, and missed our mark. Three of those, all by halogens or their atoms, had a stage for which no path to a stable product was found, and the other five were off by 0.8 eV on average (about 80%). These checks, and any counts of repeated searches, are from calculations in our DFT code, another code. The quickest 26 of 28 steps that were searched afresh in both codes had the same sort of outcome, though in one a search found only a part of the path. Their r²SCAN+rVV10 barriers and other energies differed by a mean 0.018 eV (under 2%), and by at most 0.05 eV but for two reaction energies (0.13 and 0.28 eV), whose searches probably found different products. The other 2 weren't compared. RPBE has no dispersion term, so can put a state that dispersion binds, as it does a large adsorbed molecule, far too high. The methods' agreement is therefore also counted without it."], "members": [{"member": "Cl", "note": "Its own record lists a doubt. Its path was found by leading the etchant in along one line, and a free one may react elsewhere first.", "r²SCAN+rVV10": 0.48, "HSE06-D3(BJ)": 0.64, "rev-vdW-DF2": 0.35, "RPBE": 0.29}, {"member": "H", "note": "Its own record lists a doubt.", "r²SCAN+rVV10": 0.47, "HSE06-D3(BJ)": 0.48, "rev-vdW-DF2": 0.42, "RPBE": 0.36}], "agreement": {"margin": 0.03, "all methods but RPBE": {"on_each_member's_sign": {"agree": 2, "disagree": 0}, "on_each_pair's_order": {"agree": 0, "disagree": 1}}, "all methods": {"on_each_member's_sign": {"agree": 2, "disagree": 0}, "on_each_pair's_order": {"agree": 0, "disagree": 1}}, "HSE06-D3(BJ) against r²SCAN+rVV10": {"on_each_member's_sign": {"agree": 2, "disagree": 0}, "on_each_pair's_order": {"agree": 0, "disagree": 0, "too_close_to_tell": 1}, "mean_difference": 0.085, "mean_absolute_difference_as_percent_of_the_mean_size": 17.9, "mean_absolute_difference_in_changes_between_members_as_percent_of_their_mean_size": null}, "rev-vdW-DF2 against r²SCAN+rVV10": {"on_each_member's_sign": {"agree": 2, "disagree": 0}, "on_each_pair's_order": {"agree": 0, "disagree": 0, "too_close_to_tell": 1}, "mean_difference": -0.09, "mean_absolute_difference_as_percent_of_the_mean_size": 18.9, "mean_absolute_difference_in_changes_between_members_as_percent_of_their_mean_size": null}, "RPBE against r²SCAN+rVV10": {"on_each_member's_sign": {"agree": 2, "disagree": 0}, "on_each_pair's_order": {"agree": 0, "disagree": 0, "too_close_to_tell": 1}, "mean_difference": -0.15, "mean_absolute_difference_as_percent_of_the_mean_size": 31.6, "mean_absolute_difference_in_changes_between_members_as_percent_of_their_mean_size": null}}}, {"quantity": "the largest rise on the whole way from the reactants to the products, any desorption included, in eV", "methods_and_checks": ["Plane-wave PAW DFT on slabs in VASP 6.6.1, with no zero-point terms. A learned potential proposed the structures, r²SCAN+rVV10 converged them, and any other method is a single point on those. For five abstractions of H from silanes and germane by H or Br atoms in the gas, whose measured activation energies are 0.03 to 0.22 eV, r²SCAN+rVV10 and HSE06-D3(BJ) gave no barrier, and CCSD(T) on r²SCAN+rVV10's paths was 67% too low, so all missed our mark. The highest step of one atom's removal didn't predict the measured activation energies of eight whole etches of Si and SiO₂, and missed our mark. Three of those, all by halogens or their atoms, had a stage for which no path to a stable product was found, and the other five were off by 0.8 eV on average (about 80%). These checks, and any counts of repeated searches, are from calculations in our DFT code, another code. The quickest 26 of 28 steps that were searched afresh in both codes had the same sort of outcome, though in one a search found only a part of the path. Their r²SCAN+rVV10 barriers and other energies differed by a mean 0.018 eV (under 2%), and by at most 0.05 eV but for two reaction energies (0.13 and 0.28 eV), whose searches probably found different products. The other 2 weren't compared. RPBE has no dispersion term, so can put a state that dispersion binds, as it does a large adsorbed molecule, far too high. The methods' agreement is therefore also counted without it."], "members": [{"member": "Cl", "note": "Its own record lists a doubt. Its path was found by leading the etchant in along one line, and a free one may react elsewhere first.", "r²SCAN+rVV10": 0.48, "HSE06-D3(BJ)": 0.64, "rev-vdW-DF2": 0.35, "RPBE": 0.29}, {"member": "H", "note": "Its own record lists a doubt.", "r²SCAN+rVV10": 0.47, "HSE06-D3(BJ)": 0.51, "rev-vdW-DF2": 0.42, "RPBE": 0.36}], "agreement": {"margin": 0.03, "all methods but RPBE": {"on_each_member's_sign": {"agree": 2, "disagree": 0}, "on_each_pair's_order": {"agree": 0, "disagree": 1}}, "all methods": {"on_each_member's_sign": {"agree": 2, "disagree": 0}, "on_each_pair's_order": {"agree": 0, "disagree": 1}}, "HSE06-D3(BJ) against r²SCAN+rVV10": {"on_each_member's_sign": {"agree": 2, "disagree": 0}, "on_each_pair's_order": {"agree": 0, "disagree": 0, "too_close_to_tell": 1}, "mean_difference": 0.1, "mean_absolute_difference_as_percent_of_the_mean_size": 21.1, "mean_absolute_difference_in_changes_between_members_as_percent_of_their_mean_size": null}, "rev-vdW-DF2 against r²SCAN+rVV10": {"on_each_member's_sign": {"agree": 2, "disagree": 0}, "on_each_pair's_order": {"agree": 0, "disagree": 0, "too_close_to_tell": 1}, "mean_difference": -0.09, "mean_absolute_difference_as_percent_of_the_mean_size": 18.9, "mean_absolute_difference_in_changes_between_members_as_percent_of_their_mean_size": null}, "RPBE against r²SCAN+rVV10": {"on_each_member's_sign": {"agree": 2, "disagree": 0}, "on_each_pair's_order": {"agree": 0, "disagree": 0, "too_close_to_tell": 1}, "mean_difference": -0.15, "mean_absolute_difference_as_percent_of_the_mean_size": 31.6, "mean_absolute_difference_in_changes_between_members_as_percent_of_their_mean_size": null}}}, {"quantity": "the saddle's energy from the gas, in eV", "methods_and_checks": ["Plane-wave PAW DFT on slabs in VASP 6.6.1, with no zero-point terms. A learned potential proposed the structures, r²SCAN+rVV10 converged them, and any other method is a single point on those. For five abstractions of H from silanes and germane by H or Br atoms in the gas, whose measured activation energies are 0.03 to 0.22 eV, r²SCAN+rVV10 and HSE06-D3(BJ) gave no barrier, and CCSD(T) on r²SCAN+rVV10's paths was 67% too low, so all missed our mark. The highest step of one atom's removal didn't predict the measured activation energies of eight whole etches of Si and SiO₂, and missed our mark. Three of those, all by halogens or their atoms, had a stage for which no path to a stable product was found, and the other five were off by 0.8 eV on average (about 80%). These checks, and any counts of repeated searches, are from calculations in our DFT code, another code. The quickest 26 of 28 steps that were searched afresh in both codes had the same sort of outcome, though in one a search found only a part of the path. Their r²SCAN+rVV10 barriers and other energies differed by a mean 0.018 eV (under 2%), and by at most 0.05 eV but for two reaction energies (0.13 and 0.28 eV), whose searches probably found different products. The other 2 weren't compared. RPBE has no dispersion term, so can put a state that dispersion binds, as it does a large adsorbed molecule, far too high. The methods' agreement is therefore also counted without it."], "members": [{"member": "Cl", "note": "Its own record lists a doubt. Its path was found by leading the etchant in along one line, and a free one may react elsewhere first.", "r²SCAN+rVV10": -0.07, "HSE06-D3(BJ)": 0.23, "rev-vdW-DF2": -0.28, "RPBE": 0.19}, {"member": "H", "note": "Its own record lists a doubt.", "r²SCAN+rVV10": 0.3, "HSE06-D3(BJ)": 0.51, "rev-vdW-DF2": 0.14, "RPBE": 0.35}], "agreement": {"margin": 0.03, "all methods but RPBE": {"on_each_member's_sign": {"agree": 1, "disagree": 1}, "on_each_pair's_order": {"agree": 1, "disagree": 0}}, "all methods": {"on_each_member's_sign": {"agree": 1, "disagree": 1}, "on_each_pair's_order": {"agree": 1, "disagree": 0}}, "HSE06-D3(BJ) against r²SCAN+rVV10": {"on_each_member's_sign": {"agree": 1, "disagree": 1}, "on_each_pair's_order": {"agree": 1, "disagree": 0}, "mean_difference": 0.255, "mean_absolute_difference_as_percent_of_the_mean_size": 137.8, "mean_absolute_difference_in_changes_between_members_as_percent_of_their_mean_size": 24.3}, "rev-vdW-DF2 against r²SCAN+rVV10": {"on_each_member's_sign": {"agree": 2, "disagree": 0}, "on_each_pair's_order": {"agree": 1, "disagree": 0}, "mean_difference": -0.185, "mean_absolute_difference_as_percent_of_the_mean_size": 100.0, "mean_absolute_difference_in_changes_between_members_as_percent_of_their_mean_size": 13.5}, "RPBE against r²SCAN+rVV10": {"on_each_member's_sign": {"agree": 1, "disagree": 1}, "on_each_pair's_order": {"agree": 1, "disagree": 0}, "mean_difference": 0.155, "mean_absolute_difference_as_percent_of_the_mean_size": 83.8, "mean_absolute_difference_in_changes_between_members_as_percent_of_their_mean_size": 56.8}}}, {"quantity": "the adsorption energy, in eV", "methods_and_checks": ["Plane-wave PAW DFT on slabs in VASP 6.6.1, with no zero-point terms. A learned potential proposed the structures, r²SCAN+rVV10 converged them, and any other method is a single point on those. For five abstractions of H from silanes and germane by H or Br atoms in the gas, whose measured activation energies are 0.03 to 0.22 eV, r²SCAN+rVV10 and HSE06-D3(BJ) gave no barrier, and CCSD(T) on r²SCAN+rVV10's paths was 67% too low, so all missed our mark. The highest step of one atom's removal didn't predict the measured activation energies of eight whole etches of Si and SiO₂, and missed our mark. Three of those, all by halogens or their atoms, had a stage for which no path to a stable product was found, and the other five were off by 0.8 eV on average (about 80%). These checks, and any counts of repeated searches, are from calculations in our DFT code, another code. The quickest 26 of 28 steps that were searched afresh in both codes had the same sort of outcome, though in one a search found only a part of the path. Their r²SCAN+rVV10 barriers and other energies differed by a mean 0.018 eV (under 2%), and by at most 0.05 eV but for two reaction energies (0.13 and 0.28 eV), whose searches probably found different products. The other 2 weren't compared. RPBE has no dispersion term, so can put a state that dispersion binds, as it does a large adsorbed molecule, far too high. The methods' agreement is therefore also counted without it."], "members": [{"member": "Cl", "note": "Its own record lists a doubt.", "r²SCAN+rVV10": -0.55, "HSE06-D3(BJ)": -0.41, "rev-vdW-DF2": -0.63, "RPBE": -0.1}, {"member": "H", "note": "Its own record lists a doubt.", "r²SCAN+rVV10": -0.17, "HSE06-D3(BJ)": 0.03, "rev-vdW-DF2": -0.27, "RPBE": -0.01}], "agreement": {"margin": 0.03, "all methods but RPBE": {"on_each_member's_sign": {"agree": 1, "disagree": 0, "too_close_to_tell": 1}, "on_each_pair's_order": {"agree": 1, "disagree": 0}}, "all methods": {"on_each_member's_sign": {"agree": 1, "disagree": 0, "too_close_to_tell": 1}, "on_each_pair's_order": {"agree": 1, "disagree": 0}}, "HSE06-D3(BJ) against r²SCAN+rVV10": {"on_each_member's_sign": {"agree": 1, "disagree": 0, "too_close_to_tell": 1}, "on_each_pair's_order": {"agree": 1, "disagree": 0}, "mean_difference": 0.17, "mean_absolute_difference_as_percent_of_the_mean_size": 47.2, "mean_absolute_difference_in_changes_between_members_as_percent_of_their_mean_size": 15.8}, "rev-vdW-DF2 against r²SCAN+rVV10": {"on_each_member's_sign": {"agree": 2, "disagree": 0}, "on_each_pair's_order": {"agree": 1, "disagree": 0}, "mean_difference": -0.09, "mean_absolute_difference_as_percent_of_the_mean_size": 25.0, "mean_absolute_difference_in_changes_between_members_as_percent_of_their_mean_size": 5.3}, "RPBE against r²SCAN+rVV10": {"on_each_member's_sign": {"agree": 1, "disagree": 0, "too_close_to_tell": 1}, "on_each_pair's_order": {"agree": 1, "disagree": 0}, "mean_difference": 0.305, "mean_absolute_difference_as_percent_of_the_mean_size": 84.7, "mean_absolute_difference_in_changes_between_members_as_percent_of_their_mean_size": 76.3}}}, {"quantity": "the reaction energy, in eV", "methods_and_checks": ["Plane-wave PAW DFT on slabs in VASP 6.6.1, with no zero-point terms. A learned potential proposed the structures, r²SCAN+rVV10 converged them, and any other method is a single point on those. For five abstractions of H from silanes and germane by H or Br atoms in the gas, whose measured activation energies are 0.03 to 0.22 eV, r²SCAN+rVV10 and HSE06-D3(BJ) gave no barrier, and CCSD(T) on r²SCAN+rVV10's paths was 67% too low, so all missed our mark. The highest step of one atom's removal didn't predict the measured activation energies of eight whole etches of Si and SiO₂, and missed our mark. Three of those, all by halogens or their atoms, had a stage for which no path to a stable product was found, and the other five were off by 0.8 eV on average (about 80%). These checks, and any counts of repeated searches, are from calculations in our DFT code, another code. The quickest 26 of 28 steps that were searched afresh in both codes had the same sort of outcome, though in one a search found only a part of the path. Their r²SCAN+rVV10 barriers and other energies differed by a mean 0.018 eV (under 2%), and by at most 0.05 eV but for two reaction energies (0.13 and 0.28 eV), whose searches probably found different products. The other 2 weren't compared. RPBE has no dispersion term, so can put a state that dispersion binds, as it does a large adsorbed molecule, far too high. The methods' agreement is therefore also counted without it."], "members": [{"member": "Cl", "note": "Its own record lists a doubt.", "r²SCAN+rVV10": -1.41, "HSE06-D3(BJ)": -1.22, "rev-vdW-DF2": -1.32, "RPBE": -1.12}, {"member": "H", "note": "Its own record lists a doubt.", "r²SCAN+rVV10": -0.61, "HSE06-D3(BJ)": -0.4, "rev-vdW-DF2": -0.67, "RPBE": -0.63}], "agreement": {"margin": 0.03, "all methods but RPBE": {"on_each_member's_sign": {"agree": 2, "disagree": 0}, "on_each_pair's_order": {"agree": 1, "disagree": 0}}, "all methods": {"on_each_member's_sign": {"agree": 2, "disagree": 0}, "on_each_pair's_order": {"agree": 1, "disagree": 0}}, "HSE06-D3(BJ) against r²SCAN+rVV10": {"on_each_member's_sign": {"agree": 2, "disagree": 0}, "on_each_pair's_order": {"agree": 1, "disagree": 0}, "mean_difference": 0.2, "mean_absolute_difference_as_percent_of_the_mean_size": 19.8, "mean_absolute_difference_in_changes_between_members_as_percent_of_their_mean_size": 2.5}, "rev-vdW-DF2 against r²SCAN+rVV10": {"on_each_member's_sign": {"agree": 2, "disagree": 0}, "on_each_pair's_order": {"agree": 1, "disagree": 0}, "mean_difference": 0.015, "mean_absolute_difference_as_percent_of_the_mean_size": 7.4, "mean_absolute_difference_in_changes_between_members_as_percent_of_their_mean_size": 18.7}, "RPBE against r²SCAN+rVV10": {"on_each_member's_sign": {"agree": 2, "disagree": 0}, "on_each_pair's_order": {"agree": 1, "disagree": 0}, "mean_difference": 0.135, "mean_absolute_difference_as_percent_of_the_mean_size": 15.3, "mean_absolute_difference_in_changes_between_members_as_percent_of_their_mean_size": 38.7}}}]}